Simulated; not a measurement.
{"formula": "C13H15NO2", "space_group": "P-1", "property": "Bader charges", "method": {"name": "r²SCAN+rVV10, with Bader's analysis of the density", "program": "our DFT code", "known_error": "In our tests on over 100 crystals, our DFT code's and VASP's mean charges of an element differed by 0.01 e in the median, and by about 0.3 e at most, in perchlorates, where our DFT code's match a calculation with all the electrons."}, "notes": ["Sites are numbered by element in the order of the structure's list, and are given only where an element's atoms differ by 0.05 e or more.", "A Bader charge is not an oxidation state: in a salt it's usually smaller, and in an alloy it also counts how the atoms share the space.", "Our own script averages the atoms' charges, and gives any maximum of the density on a bond between two like atoms of a non-metal or metalloid to those atoms.", "The remaining notes are on the crystal's structure and ground state.", "In a crystal of molecules, the gap in r²SCAN+rVV10 was typically 35 to 45% narrower than by G₀W₀ in our tests."], "structure": {"cell": {"a": 6.451, "b": 8.774, "c": 9.838, "alpha": 72.44, "beta": 86.11, "gamma": 82.56}, "sites": [["C", "2i", -0.0033, 0.1431, 0.1639], ["C", "2i", 0.083, 0.7219, 0.1511], ["C", "2i", 0.053, 0.038, 0.2955], ["C", "2i", 0.0887, 0.4484, 0.328], ["C", "2i", 0.082, 0.3024, 0.9141], ["C", "2i", 0.1445, 0.5389, 0.6957], ["C", "2i", 0.1662, 0.6132, 0.2891], ["C", "2i", 0.1465, 0.1904, 0.0542], ["C", "2i", 0.1974, 0.44, 0.8448], ["C", "2i", 0.262, 0.9759, 0.3206], ["C", "2i", 0.3543, 0.1261, 0.0813], ["C", "2i", 0.4136, 0.0191, 0.2124], ["C", "2i", 0.4883, 0.1987, 0.5199], ["H", "2i", 0.0628, 0.995, 0.6189], ["H", "2i", 0.122, 0.6713, 0.3731], ["H", "2i", 0.1207, 0.3809, 0.4391], ["H", "2i", 0.1654, 0.8066, 0.8535], ["H", "2i", 0.1588, 0.8297, 0.1014], ["H", "2i", 0.1727, 0.3787, 0.2619], ["H", "2i", 0.1941, 0.6579, 0.674], ["H", "2i", 0.2344, 0.4823, 0.6211], ["H", "2i", 0.3376, 0.6012, 0.2824], ["H", "2i", 0.3798, 0.1086, 0.5341], ["H", "2i", 0.4235, 0.0287, 0.7718], ["H", "2i", 0.4397, 0.272, 0.5915], ["H", "2i", 0.4735, 0.159, -0.0019], ["H", "2i", 0.4563, 0.3992, 0.0849], ["H", "2i", 0.4886, 0.2741, 0.4096], ["O", "2i", 0.3028, 0.875, 0.4536], ["O", "2i", 0.4449, 0.5998, 0.842], ["N", "2i", 0.3406, 0.4689, 0.9159]], "relaxed_in": "r²SCAN+rVV10", "starting_structure": "a measured one from the Crystallography Open Database"}, "values": {"mean_charges_e": {"C": 0.11, "H": 0.08, "O": -0.98, "N": -0.69}, "charges_of_unlike_sites_e": {"C1": -0.04, "C2": -0.05, "C3": -0.03, "C4": 0.04, "C5": -0.02, "C6": 0.02, "C7": 0.02, "C8": 0.0, "C9": 0.64, "C10": 0.49, "C11": -0.04, "C12": -0.04, "C13": 0.45, "H1": 0.07, "H2": 0.03, "H3": -0.01, "H4": 0.08, "H5": 0.05, "H6": 0.03, "H7": 0.07, "H8": 0.01, "H9": 0.02, "H10": 0.04, "H11": 0.06, "H12": 0.02, "H13": 0.06, "H14": 0.62, "H15": 0.09, "O1": -1.17, "O2": -0.8}, "mean_basin_volumes_Å3": {"C": 9.8, "H": 6.2, "O": 14.0, "N": 13.5}}, "ground_state": {"method": "r²SCAN+rVV10", "program": "our DFT code", "energy_above_hull_meV_per_atom": 225, "magnetic_order": "none"}, "notes_on_the_results": {"notes": ["The remaining notes are on the crystal's structure and ground state.", "Its volume ends 8% smaller than in the measured structure from which it began. The calculation leaves out thermal and zero-point expansion."]}, "run_times": {"this_property": ["Our DFT code, r²SCAN+rVV10 single point with Bader charges (62 atoms, 80 k-points): 29 s on 16 vCPUs (AMD EPYC)."]}}